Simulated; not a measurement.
{"material": "amorphous SiO₂/largely crystalline HfO₂ with an oxide layer of 75% Ta and 25% Al", "family": "dipole layers between amorphous silica and largely crystalline hafnia", "design": {"dopant": "Al", "codopant": "Ta", "share": 75}, "added_cations_1e14_per_cm2": {"Al": 1.81, "Ta": 5.44}, "method": "Learned potentials made this structure. NEP89 quenched the two films, and PET-MAD relaxed them, and then, with every mass set to 25 u, melted the middle of the stack at 5000 K, held it at 3200 K for 4.5 ps, cooled it to 1400 K in 9 ps and then to 100 K, and relaxed it. r²SCAN at 500 eV (PAW, Γ point, dipole correction) then relaxed it for up to 12 steps, towards 0.12 eV/Å. Atoms tagged 0 stayed where the potentials put them, and those tagged 2 moved as one body. The undoped stacks' and crystalline oxides' values were calculated beforehand in the DFT code, with the same PAW files. A threshold shift is the vacuum step of a blank, which is the same stack with a layer of HfO₂, less this stack's.", "check_against_measurements": "This method missed its check: for six elements, differences between mean shifts were 0.32 V off, where 0.25 was allowed and predicting no change gives 0.44. That supports a large change's direction, and not its size. The other quantities are unchecked. Measured with Al alone, in other stacks: +40 mV for each 10¹⁴/cm² (Suarez-Segovia et al., IEEE Electron Device Letters), and +0.12 V for 0.56 nm of its oxide (Zheng et al., IEEE Transactions on Electron Devices, 2022).", "limits": "There is no silicon channel, gate metal or fixed charge, and the layer was put at the interface by hand. The potentials have no explicit long-range electrostatics. PET-MAD's energies favour large dipoles more than r²SCAN's do, so it probably exaggerates differences between layers. The slab's free faces can set its gap. The melt's height is fixed by an assumed volume for each oxide, which the added thickness mostly repeats.", "note": "This is one small glass. Its step scatters from glass to glass by 0.6 to 1.2 V, depending on the layer, so only the mean of many is a prediction. A state's shares are as the DFT code divides it among the atoms, and another division would give other shares.", "zero_of_the_shifts": "The blank only adds HfO₂ to HfO₂, which should shift nothing, yet its vacuum step lies 0.26 ± 0.05 V from that of the stack with no layer, for an unknown cause. So the zero of these shifts is unsure by about that much, and those from the blank were mostly more negative than the measured ones.", "threshold_shift_of_all_cells_V": {"mean": 0.017, "standard_error": 0.079, "cells": 126, "mean_from_the_stack_with_no_layer": 0.278}, "r2SCAN": {"vacuum_step_hafnia_less_silica_eV": -2.321, "slab_gap_eV": 3.791, "highest_filled_state_shares": {"O": 0.96, "Si": 0.03, "Hf": 0.01, "Al": 0.0, "Ta": 0.0}, "lowest_empty_state_shares": {"O": 0.38, "Si": 0.0, "Hf": 0.28, "Al": 0.0, "Ta": 0.33}, "threshold_shift_V": 0.377, "largest_force_left_eV_per_angstrom": 0.072, "dopants": {"Al": {"effective_coordination_number": 4.67, "oxygen_bond_angstrom": 1.827, "share_of_its_oxygens_on_Si": 0.22, "share_of_its_oxygens_on_Hf": 0.67}, "Ta": {"effective_coordination_number": 4.67, "oxygen_bond_angstrom": 1.911, "share_of_its_oxygens_on_Si": 0.18, "share_of_its_oxygens_on_Hf": 0.71}}, "Si_O_Si_bridges": 43, "oxygens_on_one_Si": 10, "O_O_bonds": 0}, "structure_from_the_learned_potentials": {"cell_angstrom": [10.5, 10.5, 30.0], "elements": "O O O O O Si Si O Si Si Si Si O O O O O O Si O O O Si O Si Si O Si Si O O O O O O Si O O O O Si O O O O Si Si Si O O O Si Si Si O O O O O O O Si O O O Si O O Si Si O O Hf Hf O Hf Hf O Hf O O O O O Hf O O O O Hf O O Hf Hf Hf Hf Hf O Hf O O Hf Hf O O O O O O O O Hf O O Hf O Hf O O O O O Hf O O Hf O O O O O Hf O O O O Hf O Hf O O O Hf O O Al Ta O O O O Ta O O O Ta O O O O O Ta O O Ta O Ta O Al O", "tags": "11100010101011010011110001001100010111001110101101010011110111000111000021212112221112111112212111112221211122222222222121111112212221112112122211111111111111111111111111", "positions_angstrom": [[7.434, 0.731, 10.148], [1.207, 7.915, 9.882], [6.918, 6.228, 18.202], [3.056, 2.138, 5.561], [9.836, 2.84, 7.854], [6.588, 8.017, 8.811], [9.357, 8.308, 11.642], [6.633, 6.939, 7.607], [2.757, 8.225, 9.582], [5.746, 5.693, 7.119], [4.169, 4.5, 13.176], [9.728, 3.36, 6.3], [9.424, 9.63, 10.711], [7.442, 2.698, 12.064], [7.892, 8.933, 8.656], [5.427, 1.01, 11.944], [4.562, 0.267, 6.728], [6.863, 2.815, 7.794], [6.691, 7.273, 11.892], [1.321, 9.784, 14.426], [5.677, 2.761, 10.096], [6.402, 7.442, 10.296], [1.737, 2.535, 6.395], [1.404, 1.349, 7.471], [3.181, 6.99, 6.974], [0.443, 6.504, 10.15], [0.522, 5.616, 8.803], [4.098, 9.515, 7.595], [1.188, 8.228, 13.926], [3.728, 0.87, 13.978], [2.936, 9.624, 8.747], [5.341, 8.984, 8.484], [10.031, 4.957, 6.425], [9.876, 9.489, 16.784], [1.696, 6.51, 6.573], [1.315, 1.644, 11.353], [3.528, 8.146, 10.985], [1.335, 4.738, 13.91], [3.284, 7.019, 8.609], [5.412, 4.876, 8.48], [3.982, 1.466, 12.508], [0.631, 1.572, 9.92], [3.777, 3.087, 12.591], [1.871, 3.975, 7.163], [1.191, 3.16, 11.832], [6.883, 3.196, 6.199], [0.647, 4.532, 12.456], [0.444, 0.573, 13.956], [3.531, 8.483, 6.472], [1.141, 1.715, 14.914], [0.426, 2.668, 5.439], [3.802, 7.322, 12.343], [5.512, 3.273, 8.594], [0.095, 1.511, 8.426], [9.486, 7.004, 10.656], [7.895, 8.281, 12.336], [1.079, 5.69, 11.395], [9.59, 4.505, 12.764], [6.562, 4.777, 6.07], [5.34, 7.668, 12.747], [0.029, 8.246, 12.785], [8.52, 10.195, 9.479], [9.449, 0.382, 8.329], [4.343, 6.039, 6.394], [8.344, 2.953, 5.592], [6.568, 1.782, 11.066], [2.833, 1.086, 11.407], [3.812, 5.694, 12.151], [0.892, 5.282, 7.265], [4.426, 1.811, 6.352], [4.299, 2.592, 7.775], [5.72, 2.302, 5.504], [7.393, 1.783, 24.131], [0.257, 3.299, 20.404], [2.14, 0.639, 24.55], [0.082, 8.009, 20.382], [3.893, 1.79, 24.13], [7.823, 3.933, 18.685], [9.245, 10.476, 18.573], [2.138, 5.893, 24.558], [0.39, 3.043, 22.552], [9.14, 8.333, 24.5], [3.536, 9.299, 16.196], [6.001, 9.047, 17.942], [4.052, 3.124, 20.415], [5.645, 0.639, 24.554], [3.18, 2.9, 16.206], [5.764, 2.385, 19.126], [1.548, 1.82, 20.19], [7.587, 2.547, 20.16], [7.17, 5.658, 15.252], [0.388, 5.568, 22.744], [3.888, 7.043, 24.128], [5.374, 0.314, 18.898], [9.141, 9.701, 23.022], [7.709, 4.263, 13.259], [7.375, 8.629, 20.32], [0.31, 3.623, 16.354], [7.315, 5.595, 20.116], [2.174, 5.578, 16.906], [9.138, 5.891, 24.561], [0.39, 1.786, 24.131], [5.642, 9.704, 23.025], [5.529, 9.567, 20.804], [5.64, 5.895, 24.558], [2.326, 9.495, 20.955], [3.84, 6.957, 18.668], [5.731, 4.144, 16.679], [7.393, 0.318, 22.733], [5.64, 3.081, 24.505], [9.141, 3.078, 24.514], [2.14, 9.707, 23.022], [2.137, 8.334, 24.494], [0.39, 8.294, 22.541], [7.391, 7.04, 24.13], [0.39, 0.321, 22.736], [9.14, 4.45, 23.039], [7.4, 3.041, 22.552], [5.637, 8.335, 24.5], [3.67, 9.464, 18.856], [3.891, 8.295, 22.542], [3.876, 1.162, 20.034], [2.184, 5.571, 19.004], [8.691, 8.522, 18.699], [9.137, 9.484, 20.981], [3.032, 0.743, 15.847], [8.82, 6.879, 20.559], [7.395, 8.29, 22.544], [3.889, 5.567, 22.745], [7.369, 0.365, 19.486], [3.894, 0.321, 22.738], [5.64, 4.455, 23.036], [2.142, 3.08, 24.506], [4.667, 1.194, 17.147], [8.871, 4.16, 20.944], [5.825, 4.209, 20.883], [0.389, 7.042, 24.128], [5.985, 7.072, 20.507], [3.844, 8.096, 20.449], [9.139, 0.634, 24.552], [0.772, 7.332, 18.434], [7.392, 5.567, 22.744], [2.138, 4.454, 23.034], [3.892, 3.043, 22.548], [0.477, 4.607, 19.011], [4.603, 3.011, 17.422], [7.623, 5.042, 16.991], [2.03, 6.984, 20.547], [9.424, 0.788, 14.465], [8.945, 1.48, 17.237], [0.482, 9.791, 19.337], [1.97, 4.283, 15.66], [3.627, 3.963, 18.657], [5.681, 4.358, 13.736], [9.207, 6.118, 16.863], [9.65, 2.237, 15.748], [0.476, 0.714, 12.374], [0.688, 7.464, 15.284], [8.295, 3.378, 15.222], [2.301, 4.266, 20.868], [2.631, 7.717, 13.411], [2.155, 0.275, 19.374], [7.173, 5.782, 12.152], [1.888, 0.715, 17.578], [10.24, 7.693, 16.924], [3.666, 4.975, 14.682], [4.514, 8.118, 17.248], [4.969, 6.872, 16.01], [5.386, 5.3, 15.315], [9.422, 1.82, 19.842]]}, "structure_after_r2SCAN": {"cell_angstrom": [10.5, 10.5, 30.0], "elements": "O O O O O Si Si O Si Si Si Si O O O O O O Si O O O Si O Si Si O Si Si O O O O O O Si O O O O Si O O O O Si Si Si O O O Si Si Si O O O O O O O Si O O O Si O O Si Si O O Hf Hf O Hf Hf O Hf O O O O O Hf O O O O Hf O O Hf Hf Hf Hf Hf O Hf O O Hf Hf O O O O O O O O Hf O O Hf O Hf O O O O O Hf O O Hf O O O O O Hf O O O O Hf O Hf O O O Hf O O Al Ta O O O O Ta O O O Ta O O O O O Ta O O Ta O Ta O Al O", "tags": "11100010101011010011110001001100010111001110101101010011110111000111000021212112221112111112212111112221211122222222222121111112212221112112122211111111111111111111111111", "positions_angstrom": [[7.453, 0.735, 10.088], [1.212, 7.924, 9.885], [6.996, 6.102, 18.071], [3.056, 2.138, 5.561], [9.836, 2.84, 7.854], [6.588, 8.017, 8.811], [9.359, 8.3, 11.623], [6.633, 6.939, 7.607], [2.762, 8.225, 9.577], [5.746, 5.693, 7.119], [4.223, 4.408, 13.049], [9.728, 3.36, 6.3], [9.417, 9.631, 10.712], [7.451, 2.629, 12.052], [7.892, 8.933, 8.656], [5.467, 0.894, 11.832], [4.562, 0.267, 6.728], [6.863, 2.815, 7.794], [6.716, 7.227, 11.869], [1.422, 9.746, 14.339], [5.688, 2.763, 10.097], [6.406, 7.426, 10.288], [1.737, 2.535, 6.395], [1.404, 1.349, 7.471], [3.181, 6.99, 6.974], [0.448, 6.513, 10.136], [0.522, 5.616, 8.803], [4.098, 9.515, 7.595], [1.215, 8.179, 13.877], [3.782, 0.768, 13.849], [2.936, 9.624, 8.747], [5.341, 8.984, 8.484], [10.031, 4.957, 6.425], [10.075, 9.552, 16.68], [1.696, 6.51, 6.573], [1.372, 1.645, 11.299], [3.546, 8.12, 10.976], [1.293, 4.69, 13.889], [3.284, 7.019, 8.609], [5.412, 4.876, 8.48], [4.029, 1.368, 12.383], [0.61, 1.61, 9.915], [3.867, 2.987, 12.476], [1.871, 3.975, 7.163], [1.343, 3.166, 11.783], [6.883, 3.196, 6.199], [0.694, 4.498, 12.39], [0.524, 0.529, 13.891], [3.531, 8.483, 6.472], [1.222, 1.683, 14.83], [0.426, 2.668, 5.439], [3.817, 7.245, 12.299], [5.512, 3.273, 8.594], [0.095, 1.511, 8.426], [9.487, 7.002, 10.633], [7.905, 8.243, 12.335], [1.098, 5.706, 11.384], [9.632, 4.379, 12.611], [6.562, 4.777, 6.07], [5.355, 7.57, 12.733], [0.049, 8.244, 12.746], [8.53, 10.186, 9.464], [9.449, 0.382, 8.329], [4.343, 6.039, 6.394], [8.344, 2.953, 5.592], [6.588, 1.75, 11.016], [2.862, 1.017, 11.297], [3.834, 5.619, 12.058], [0.892, 5.282, 7.265], [4.426, 1.811, 6.352], [4.299, 2.592, 7.775], [5.72, 2.302, 5.504], [7.499, 1.644, 23.958], [0.379, 3.198, 20.24], [2.246, 0.5, 24.378], [0.212, 7.894, 20.22], [3.998, 1.65, 23.958], [7.922, 3.829, 18.53], [9.376, 10.418, 18.437], [2.243, 5.754, 24.386], [0.495, 2.903, 22.379], [9.246, 8.193, 24.327], [3.679, 9.194, 16.045], [6.149, 8.891, 17.83], [4.13, 2.977, 20.25], [5.75, 0.5, 24.381], [3.282, 2.768, 16.101], [5.864, 2.265, 18.96], [1.745, 1.796, 19.918], [7.698, 2.435, 19.974], [7.23, 5.575, 15.1], [0.493, 5.429, 22.571], [3.993, 6.904, 23.955], [5.503, 0.194, 18.733], [9.246, 9.561, 22.849], [7.773, 4.22, 13.184], [7.479, 8.484, 20.106], [0.42, 3.461, 16.385], [7.41, 5.462, 19.962], [2.251, 5.448, 16.774], [9.243, 5.752, 24.388], [0.495, 1.646, 23.958], [5.747, 9.565, 22.853], [5.655, 9.434, 20.64], [5.745, 5.756, 24.385], [2.448, 9.373, 20.792], [3.943, 6.842, 18.503], [5.832, 4.023, 16.527], [7.498, 0.178, 22.56], [5.745, 2.942, 24.333], [9.246, 2.938, 24.341], [2.245, 9.567, 22.849], [2.242, 8.195, 24.321], [0.495, 8.155, 22.368], [7.496, 6.901, 23.958], [0.495, 0.182, 22.563], [9.245, 4.311, 22.866], [7.505, 2.901, 22.379], [5.742, 8.196, 24.327], [3.798, 9.343, 18.695], [3.996, 8.156, 22.369], [4.019, 1.008, 19.909], [2.295, 5.456, 18.852], [8.862, 8.398, 18.46], [9.22, 9.342, 20.794], [3.136, 0.628, 15.716], [8.905, 6.779, 20.356], [7.5, 8.15, 22.371], [3.995, 5.428, 22.572], [7.483, 0.251, 19.322], [3.999, 0.182, 22.565], [5.746, 4.316, 22.863], [2.247, 2.941, 24.333], [4.792, 1.07, 16.995], [8.971, 4.04, 20.777], [5.922, 4.067, 20.72], [0.494, 6.903, 23.955], [6.071, 6.943, 20.362], [3.977, 7.963, 20.284], [9.244, 0.495, 24.379], [0.888, 7.264, 18.28], [7.498, 5.428, 22.572], [2.243, 4.314, 22.862], [3.997, 2.904, 22.376], [0.55, 4.574, 18.912], [4.722, 2.884, 17.277], [7.73, 4.947, 16.817], [2.152, 6.87, 20.395], [9.505, 0.708, 14.419], [8.953, 1.445, 17.168], [0.593, 9.714, 19.252], [2.029, 4.13, 15.562], [3.735, 3.838, 18.508], [5.735, 4.291, 13.603], [9.258, 6.072, 16.72], [9.721, 2.16, 15.688], [0.528, 0.732, 12.325], [0.672, 7.449, 15.228], [8.421, 3.373, 15.17], [2.409, 4.165, 20.715], [2.641, 7.608, 13.374], [2.288, 0.152, 19.222], [7.235, 5.74, 12.087], [1.991, 0.536, 17.428], [10.231, 7.702, 16.889], [3.711, 4.832, 14.566], [4.638, 8.008, 17.096], [5.051, 6.752, 15.859], [5.441, 5.175, 15.188], [9.558, 1.707, 19.716]]}, "run_times": ["melt and quench of 2 cells with the learned potential PET-MAD, 64 runs (170 atoms): 2,696 to 5,265 s each on 4 vCPUs (AMD EPYC, Intel Xeon).", "r²SCAN relaxation, 128 runs (170 atoms): 122 to 1,030 s each on 16 vCPUs (AMD EPYC, Intel Xeon).", "HSE06 single point, 4 runs (170 atoms): 577 to 1,175 s each on 16 vCPUs (Intel Xeon)."]}